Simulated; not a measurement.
{"formula": "MnFeCo2", "space_group": "P4/mmm", "property": "plasma frequency and Fermi velocity", "method": {"name": "r²SCAN", "program": "The DFT code and BoltzTraP2 26.3.1", "known_error": "In our tests on 28 metals, its plasma frequencies missed the measured ones by 13% in the median and were mostly too high, most of all in the magnets Fe and FeSn, at 1.7 and 2.6 times the measured."}, "notes": ["BoltzTraP2 interpolated the bands from 972 irreducible k-points. The sums over the Fermi surface are at 300 K, without spin–orbit coupling. The plasma frequency is Drude's, unscreened. All electrons are taken to have one mean free path λ, which isn't calculated. Correlations that make electrons heavier are left out.", "These are the figures of the magnetic order that is given, and can change much with that order.", "The remaining notes are on the crystal's structure and ground state.", "r²SCAN puts the magnetic metals Cr, Fe and Co too low in energy beside many of their compounds, so one that has been made can seem unstable, most of all where that element is among its competing phases.", "r²SCAN can give a metal moments that are too large, or that the real one lacks, and can choose the wrong order."], "structure": {"cell": {"a": 4.023, "c": 2.838}, "sites": [["Mn", "1a", 0, 0, 0], ["Fe", "1c", 0.5, 0.5, 0], ["Co", "2e", 0, 0.5, 0.5]], "relaxed_in": "r²SCAN", "starting_structure": "a calculated one from the Alexandria database"}, "values": {"plasma_frequency_eV": 4.48, "rms_fermi_velocity_1e5_m_per_s": 5.36, "resistivity_times_mean_free_path_1e-16_ohm_m2": 14.9, "lowest_plasma_frequency_eV": 4.42, "highest_plasma_frequency_eV": 4.6, "resistivity_times_mean_free_path_along_best_axis_1e-16_ohm_m2": 13.8, "resistivity_times_mean_free_path_along_worst_axis_1e-16_ohm_m2": 15.6, "spin_polarisation_of_current_percent": 89}, "ground_state": {"method": "r²SCAN", "program": "dft", "energy_above_hull_meV_per_atom": 15, "magnetic_order": "ferromagnetic"}, "notes_on_the_results": {"notes": ["The plasma frequency is 4.42 eV in the ab plane and 4.60 along c, with a root mean square of 4.48.", "The resistivity times λ is 15.6 × 10⁻¹⁶ Ω m² in the ab plane and 13.8 along c, with a harmonic mean of 14.9.", "The mean plasma frequency is 4.36 eV for the majority spin and 1.05 eV for the minority spin, which add in squares. In these sums the two spins have 0.23 and 0.08 states per eV and atom, with root-mean-square velocities of 6.07 and 2.45 × 10⁵ m/s. With one relaxation time, the current's spin polarisation is 89%, in favour of the majority spin."]}, "run_times": {"this_property": ["r²SCAN single point with band energies, 6 runs (4 atoms, 4,608 k-points, spin-polarised): from 10 s (bands at 164 k-points) to 13 s (bands at 320 k-points) on 16 vCPUs (AMD EPYC), summing to 73 s.", "BoltzTraP2, band interpolation and Boltzmann transport, 3 runs (4 atoms, 15 bands): from 25 s (385 irreducible k-points) to 27 s (972 irreducible k-points) on 4 vCPUs (Intel Xeon), summing to 79 s.", "Together these used 25 vCPU-minutes."]}}